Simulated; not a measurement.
{"formula": "Sm3MnGaS7", "space_group": "P6_3", "property": "relaxed structure and formation energy", "method": {"name": "r²SCAN", "program": "our DFT code", "known_error": "On compounds of trivalent lanthanides with 4f in the core in our tests, it missed measured volumes by 1.5% and five formation enthalpies by 0.1 eV per atom on average. Its competing phases and elements may have used any of our builds. Put on one zero, their energies agreed within 0.13 meV per atom in nine of ten, but about one magnetic run in fifty ended in another state."}, "notes": ["A learned potential took the relaxation's first steps, and DFT finished it. No distortion of lower symmetry was looked for, except any that an order of spins or orbitals brings, so the crystal may be unstable against one.", "The hull is built from a list of measured and predicted phases of these elements, in the same method. Most of those were relaxed by a learned potential and then loosely by DFT, which in a few left the potential's cell as it was.", "A label such as S1 counts that element's sites, in the structure's order.", "Our list of phases has no other structure of this formula, so none was compared.", "Sm is calculated as trivalent, with its 4f electrons held in the core, so their moment and levels are left out. Its PAW file is pslibrary's, regenerated with an added f projector that was set by agreement with VASP.", "Holding 4f in the core leaves false steps in formation energy from one lanthanide to the next. The energy above the hull mostly cancels these steps. A frozen 4f shell overstates the lanthanides' contraction. In our r²SCAN tests against measured cells, insulators' volumes were typically 2% too large with Pr or Nd and 1 to 2% too small with Dy to Tm, against 0.5% too large with Y, La or Lu. Sm's empty 4f level may really lie below the conduction band, and narrow the gap.", "r²SCAN can choose the wrong magnetic order, or give one to a crystal that really has none."], "caution": "Some of these results are doubtful; see the notes after them.", "structure": {"cell": {"a": 9.863, "c": 6.159}, "sites": [["Sm", "6c", 0.1511, 0.3781, 0], ["Mn", "2a", 0, 0, 0.31], ["Ga", "2b", "1/3", "2/3", 0.4223], ["S", "2b", "1/3", "2/3", 0.7868], ["S", "6c", 0.1, 0.2398, 0.5751], ["S", "6c", 0.0928, 0.5728, 0.2692]], "relaxed_in": "r²SCAN", "before_relaxation": {"source": "a calculated one from the Materials Project", "space_group": "P6_3", "cell": {"a": 9.975, "c": 6.066}, "sites": [["Sm", "6c", 0.141, 0.3752, 0], ["Mn", "2a", 0, 0, 0.2774], ["Ga", "2b", "1/3", "2/3", 0.4234], ["S", "2b", "1/3", "2/3", 0.7946], ["S", "6c", 0.0937, 0.2414, 0.5511], ["S", "6c", 0.0948, 0.5797, 0.2643]]}}, "values": {"formation_energy_eV_per_atom": -1.878, "energy_above_hull_meV_per_atom": 0, "band_gap_eV": 1.84, "gap_is_direct": false, "least_direct_gap_eV": 1.95, "density_g_per_cm3": 5.12, "volume_Å3_per_atom": 21.62, "magnetic_order_without_4f_moments": "antiferromagnetic", "kind_of_order_is_decided_in_this_method": true, "net_moment_without_4f_moments_μB_per_formula_unit": 0.0, "dimensions_of_bonding": 3, "is_polar": true, "nearest_neighbours_Å": {"Ga–S": 2.24, "Mn–S": 2.52, "Sm–S": 2.81}, "neighbours": {"Sm": "7 S at 2.81 to 3.03 Å and 1 Mn at 3.45 Å [1 more S at 3.74 Å]", "Mn": "6 S (3 at 2.52 and 3 at 2.63 Å), 2 Mn at 3.08 Å and 3 Sm at 3.45 Å [MnS₆ octahedron, angles 85 to 92°]", "Ga": "4 S (1 at 2.24 and 3 at 2.28 Å) [GaS₄ tetrahedron, angles 104 to 114°]", "S1": "1 Ga at 2.24 Å and 3 Sm at 2.82 Å", "S2": "2 Mn at 2.52 and 2.63 Å and 3 Sm (1 at 2.85, 1 at 2.88 and 1 at 2.92 Å)", "S3": "1 Ga at 2.28 Å and 3 Sm (1 at 2.81, 1 at 2.88 and 1 at 3.03 Å)"}, "shortest_distances_of_other_pairs_Å": {"Sm–Ga": 3.6}, "lowest_mixture_of_other_formulas": [{"formula": "Sm3GaS6", "space_group": "Cmc2_1", "share_of_atoms": 0.833, "formation_energy_eV_per_atom": -2.023, "structure_is_by_analogy": true}, {"formula": "MnS", "space_group": "F-43m", "share_of_atoms": 0.167, "formation_energy_eV_per_atom": -1.12, "structure_is_from": "the Materials Project"}], "energy_above_that_mixture_meV_per_atom": -5}, "notes_on_the_results": {"notes": ["Through its 7 S, Sm shares a face with 1 Mn, edges with 4 Sm, 1 Mn and 1 Ga, and corners with 6 Sm, 1 Mn and 2 Ga. Through its 6 S, Mn shares faces with 3 Sm and 2 Mn, edges with 3 Sm, and corners with 3 Sm. Through its 4 S, Ga shares edges with 3 Sm, and corners with 6 Sm.", "The formation energy is relative to rhombohedral Sm, antiferromagnetic δ-Mn (lower in r²SCAN than its usual form), α-Ga and orthorhombic S₈.", "The MnS in the mixture lies 45 meV per atom below its usual form, which is in space group Fm-3m (COD 9008675).", "The band gap is indirect, from A to a point near k = (0.31, 0.34, 0.43). The least direct gap lies at a point near k = (0.26, 0.09, 0.44). Here k is in the reciprocal axes of the conventional cell.", "Without a U, the gap in r²SCAN of a compound with moments on an open d shell can be several times too narrow."]}, "run_times": {"relaxation_and_ground_state": ["The learned potential PET-OMat, first guess at the structure, which DFT may not use (24 atoms): 12 s on 4 vCPUs (AMD EPYC).", "Our DFT code, r²SCAN single point, 2 runs (24 atoms, 36 k-points, spin-polarised): 32 s (light settings) and 44 s on 4 vCPUs (AMD EPYC).", "Our DFT code, r²SCAN single point, 8 runs (spin-polarised): from 16 s (24 atoms, 36 k-points, light settings) to 76 s (48 atoms, 32 k-points, light settings) on 16 vCPUs (AMD EPYC), summing to 5.3 min.", "Our DFT code, r²SCAN relaxation, 2 runs (24 atoms, 36 k-points, spin-polarised): 28 s (5 steps) and 31 s (6 steps) on 16 vCPUs (AMD EPYC).", "Our DFT code, r²SCAN single point with band energies, 4 runs (24 atoms, 96 k-points, spin-polarised): from 32 s (bands at 1 k-point) to 1.7 min (bands at 107 k-points) on 16 vCPUs (AMD EPYC), summing to 5.0 min.", "Together these used 3.1 vCPU-hours."]}}